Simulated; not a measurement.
{"formula": "Y8RhZn2", "space_group": "C2/m", "property": "plasma frequency and Fermi velocity", "method": {"name": "r²SCAN", "program": "The DFT code and BoltzTraP2 26.3.1", "known_error": "In our tests on 28 metals, its plasma frequencies missed the measured ones by 13% in the median and were mostly too high, most of all in the magnets Fe and FeSn, at 1.7 and 2.6 times the measured."}, "notes": ["BoltzTraP2 interpolated the bands from 558 irreducible k-points. The sums over the Fermi surface are at 300 K, without spin–orbit coupling. The plasma frequency is Drude's, unscreened. All electrons are taken to have one mean free path λ, which isn't calculated. Correlations that make electrons heavier are left out.", "These are the figures of the magnetic order that is given, and can change much with that order."], "caution": "The crystal's structure or ground state is in some doubt; see the notes after the results.", "structure": {"cell": {"a": 17.618, "b": 5.139, "c": 6.718, "beta": 105.05}, "sites": [["Y", "4i", 0.0879, 0, 0.4352], ["Y", "4i", 0.1596, 0, 0.9668], ["Y", "4i", 0.2987, 0, 0.6778], ["Y", "4i", 0.4704, 0, 0.2123], ["Rh", "2a", 0, 0, 0], ["Zn", "4i", 0.3106, 0, 0.2668]], "relaxed_in": "r²SCAN", "starting_structure": "a calculated one from the Alexandria database"}, "values": {"plasma_frequency_eV": 1.98, "rms_fermi_velocity_1e5_m_per_s": 2.65, "resistivity_times_mean_free_path_1e-16_ohm_m2": 35.1, "lowest_plasma_frequency_eV": 1.76, "highest_plasma_frequency_eV": 2.25, "resistivity_times_mean_free_path_along_best_axis_1e-16_ohm_m2": 28.4, "resistivity_times_mean_free_path_along_worst_axis_1e-16_ohm_m2": 39.7, "spin_polarisation_of_current_percent": 13}, "ground_state": {"method": "r²SCAN", "program": "dft", "energy_above_hull_meV_per_atom": 57, "magnetic_order": "ferromagnetic", "kind_of_order_is_decided_in_this_method": false}, "notes_on_the_results": {"notes": ["The plasma frequency is 2.25 eV at 5° from the normal to the bc plane, 1.91 at 5° from c and 1.76 along b, with a root mean square of 1.98.", "The resistivity times λ is 28.4 × 10⁻¹⁶ Ω m² at 4° from the normal to the bc plane, 39.6 at 4° from c and 39.7 along b, with a harmonic mean of 35.1.", "The mean plasma frequency is 1.49 eV for the majority spin and 1.30 eV for the minority spin, which add in squares. In these sums the two spins have 0.29 and 0.28 states per eV and atom, with root-mean-square velocities of 2.80 and 2.49 × 10⁵ m/s. With one relaxation time, the current's spin polarisation is 13%, in favour of the majority spin.", "The remaining notes are on the crystal's structure and ground state.", "The magnetic order is undecided, since the lowest states are too close to rank with confidence. DFT often gives a metal weak moments that the real one lacks, so this one's may not be real."]}, "run_times": {"this_property": ["r²SCAN single point with band energies, 5 runs (11 atoms, 320 k-points, spin-polarised): from 49 s (bands at 80 k-points) to 84 s (bands at 320 k-points) on 16 vCPUs (AMD EPYC), summing to 5.7 min.", "BoltzTraP2, band interpolation and Boltzmann transport, 3 runs (11 atoms): from 4 s (14 bands, 80 irreducible k-points) to 6 s (16 bands, 558 irreducible k-points) on 4 vCPUs (Intel Xeon), summing to 15 s.", "Together these used 92 vCPU-minutes."]}}